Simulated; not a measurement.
{"formula": "NaZnCl3", "space_group": "C2/c", "property": "Bader charges", "method": {"name": "r²SCAN+rVV10, with Bader's analysis of the density", "program": "our DFT code", "known_error": "In our tests on over 100 crystals, our DFT code's and VASP's mean charges of an element differed by 0.01 e in the median, and by about 0.3 e at most, in perchlorates, where our DFT code's match a calculation with all the electrons."}, "notes": ["Sites are numbered by element in the order of the structure's list, and are given only where an element's atoms differ by 0.05 e or more.", "A Bader charge is not an oxidation state: in a salt it's usually smaller, and in an alloy it also counts how the atoms share the space.", "Our own script averages the atoms' charges, and gives any maximum of the density on a bond between two like atoms of a non-metal or metalloid to those atoms.", "The remaining notes are on the crystal's structure and ground state.", "The gap of a halide in r²SCAN+rVV10 is typically 25 to 35% too narrow, by our tests."], "structure": {"cell": {"a": 13.899, "b": 11.838, "c": 6.718, "beta": 115.52}, "sites": [["Na", "4e", 0, 0.1015, 0.25], ["Na", "4e", 0, 0.7475, 0.25], ["Zn", "8f", 0.204, 0.4164, 0.1497], ["Cl", "8f", 0.1176, 0.0781, 0.6932], ["Cl", "8f", 0.1311, 0.2562, 0.1911], ["Cl", "8f", 0.1388, 0.4323, 0.7691]], "relaxed_in": "r²SCAN+rVV10", "starting_structure": "a calculated one from the Alexandria database"}, "values": {"mean_charges_e": {"Na": 0.88, "Zn": 1.19, "Cl": -0.69}, "charges_of_unlike_sites_e": {"Cl1": -0.72, "Cl2": -0.71, "Cl3": -0.64}, "mean_basin_volumes_Å3": {"Na": 9.1, "Zn": 12.6, "Cl": 34.0}}, "ground_state": {"method": "r²SCAN+rVV10", "program": "our DFT code", "energy_above_hull_meV_per_atom": 32, "magnetic_order": "none"}, "run_times": {"this_property": ["Our DFT code, r²SCAN+rVV10 single point with Bader charges (20 atoms, 90 k-points): 24 s on 16 vCPUs (Intel Xeon)."]}}